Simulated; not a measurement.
{"formula": "Ba2Ac2Fe4O11", "space_group": "Cmmm", "property": "Bader charges", "method": {"name": "r²SCAN+U (U = 2.5 eV on Fe), with Bader's analysis of the density", "program": "our DFT code", "known_error": "In our tests on over 100 crystals, our DFT code's and VASP's mean charges of an element differed by 0.01 e in the median, and by about 0.3 e at most, in perchlorates, where our DFT code's match a calculation with all the electrons."}, "notes": ["Sites are numbered by element in the order of the structure's list, and are given only where an element's atoms differ by 0.05 e or more.", "A Bader charge is not an oxidation state: in a salt it's usually smaller, and in an alloy it also counts how the atoms share the space.", "Our own script averages the atoms' charges, and gives any maximum of the density on a bond between two like atoms of a non-metal or metalloid to those atoms.", "The values leave out spin–orbit coupling.", "The remaining notes are on the crystal's structure and ground state.", "In our tests on oxides, the gap in r²SCAN with a U missed measured ones by 0.5 eV on average, and was about as often too wide as too narrow.", "r²SCAN+U can choose the wrong magnetic order, or give one to a crystal that really has none."], "structure": {"cell": {"a": 8.077, "b": 15.899, "c": 3.979}, "sites": [["Ba", "4e", 0.25, 0.25, 0], ["Fe", "4j", 0, 0.1313, 0.5], ["Fe", "4j", 0, 0.3749, 0.5], ["Ac", "4g", 0.265, 0, 0], ["O", "2c", 0.5, 0, 0.5], ["O", "4i", 0, 0.0997, 0], ["O", "4i", 0, 0.3785, 0], ["O", "4j", 0, 0.2497, 0.5], ["O", "8q", 0.2401, 0.1114, 0.5]], "relaxed_in": "r²SCAN+U (U = 2.5 eV on Fe)", "starting_structure": "a guess, made by putting other elements into another crystal's structure, and relaxing or resizing it with learned potentials"}, "values": {"mean_charges_e": {"Ba": 1.57, "Fe": 1.82, "Ac": 2.27, "O": -1.36}, "charges_of_unlike_sites_e": {"Fe1": 1.77, "Fe2": 1.88}, "mean_basin_volumes_Å3": {"Ba": 21.6, "Fe": 8.2, "Ac": 19.8, "O": 12.7}}, "ground_state": {"method": "r²SCAN+U", "program": "our DFT code", "energy_above_hull_meV_per_atom": 0, "magnetic_order": "antiferromagnetic"}, "run_times": {"this_property": ["Our DFT code, r²SCAN+U single point with Bader charges (38 atoms, 75 k-points, spin-polarised): 36 s on 16 vCPUs (AMD EPYC)."]}}